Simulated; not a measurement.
{"formula": "LiCaSn", "space_group": "P-6m2", "property": "relaxed structure and formation energy", "method": {"name": "r²SCAN", "program": "dft", "known_error": "On alloys and other crystals with few anions or none in our tests, it missed measured formation enthalpies by 0.05 eV per atom and volumes by 1.5% on average. Its competing phases and elements may have used one too. Put on one zero, their energies agreed within 0.13 meV per atom in nine of ten, but about one magnetic run in fifty ended in another state."}, "notes": ["A learned potential took the relaxation's first steps, and DFT finished it. No distortion of lower symmetry was looked for, except any that an order of spins or orbitals brings, so the crystal may be unstable against one.", "The values with spin–orbit coupling rest on a further run, with no atom moved. All the others leave it out.", "The hull is built from a list of measured and predicted phases of these elements, in the same method. Most of those were relaxed by a learned potential and then loosely by DFT, which in a few left the potential's cell as it was.", "The states at the Fermi level are averaged over about 0.1 eV.", "A label such as Li1 counts that element's sites, in the structure's order.", "The formation energy is relative to bcc Li, fcc Ca and grey Sn.", "The relaxed crystal is itself among the listed phases, one from the Materials Project.", "r²SCAN puts grey tin, the reference for Sn, about 0.1 eV per atom too far below white tin, the metal (against the real difference in Mehl et al., arXiv:2010.07168). So a metal's formation energy can be about 0.1 eV too high for each Sn atom, as our fit to measured intermetallics also finds, with a wide scatter. That changes its energy above the hull only where elemental Sn is a competing phase."], "structure": {"cell": {"a": 4.902, "c": 10.809}, "sites": [["Li", "1a", 0, 0, 0], ["Li", "2h", "1/3", "2/3", 0.303], ["Ca", "1f", "2/3", "1/3", 0.5], ["Ca", "2i", "2/3", "1/3", 0.1672], ["Sn", "1c", "1/3", "2/3", 0], ["Sn", "2g", 0, 0, 0.3538]], "relaxed_in": "r²SCAN", "before_relaxation": {"source": "a calculated one from the Materials Project", "space_group": "P3m1", "cell": {"a": 4.901, "c": 10.849}, "sites": [["Li", "1a", 0, 0, 0], ["Li", "1a", 0, 0, 0.3934], ["Li", "1b", "1/3", "2/3", 0.6911], ["Ca", "1c", "2/3", "1/3", 0.1962], ["Ca", "1c", "2/3", "1/3", 0.5285], ["Ca", "1c", "2/3", "1/3", 0.8623], ["Sn", "1a", 0, 0, 0.6954], ["Sn", "1b", "1/3", "2/3", 0.0516], ["Sn", "1b", "1/3", "2/3", 0.3414]]}}, "values": {"formation_energy_eV_per_atom": -0.64, "energy_above_hull_meV_per_atom": 0, "cohesive_energy_eV_per_atom": 2.95, "band_gap_eV": 0.0, "states_at_fermi_level_per_eV_per_atom": 0.34, "unenhanced_sommerfeld_coefficient_mJ_per_K2_per_mol_of_atoms": 0.8, "density_g_per_cm3": 3.67, "volume_Å3_per_atom": 25.0, "magnetic_order": "none", "formation_energy_with_spin_orbit_eV_per_atom": -0.643, "band_gap_with_spin_orbit_eV": 0.0, "states_at_fermi_level_with_spin_orbit_per_eV_per_atom": 0.33, "dimensions_of_bonding": 3, "is_polar": false, "nearest_neighbours_Å": {"Li–Sn": 2.83, "Li–Ca": 3.19, "Ca–Sn": 3.24}, "neighbours": {"Li1": "3 Sn at 2.83 Å and 6 Ca at 3.36 Å", "Li2": "4 Sn (3 at 2.88 and 1 at 3.28 Å) and 6 Ca (3 at 3.19 and 3 at 3.54 Å)", "Ca1": "6 Sn at 3.24 Å, 6 Li at 3.54 Å and 2 Ca at 3.60 Å", "Ca2": "6 Li (3 at 3.19 and 3 at 3.36 Å), 6 Sn (3 at 3.36 and 3 at 3.48 Å) and 2 Ca at 3.60 and 3.61 Å", "Sn1": "5 Li (3 at 2.83 and 2 at 3.28 Å) and 6 Ca at 3.36 Å", "Sn2": "3 Li at 2.88 Å, 1 Sn at 3.16 Å and 6 Ca (3 at 3.24 and 3 at 3.48 Å)"}, "lowest_mixture_of_other_formulas": [{"formula": "Li2CaSn", "space_group": "Fm-3m", "share_of_atoms": 0.533, "formation_energy_eV_per_atom": -0.58, "structure_is_from": "the Materials Project"}, {"formula": "LiCa3Sn3", "space_group": "C2/m", "share_of_atoms": 0.467, "formation_energy_eV_per_atom": -0.705, "structure_is_from": "Alexandria"}], "energy_above_that_mixture_meV_per_atom": -2}, "notes_on_the_results": {"notes": ["The crystal's relaxation began in space group P3m1 with 9 atoms in the primitive cell, and ended within 0.03 Å of the higher symmetry of space group P-6m2.", "Another structure of this formula, one from the Materials Project in space group P3m1, is level with the crystal, and has nearly the same volume.", "No moments survive from a start with parallel spins."]}, "run_times": {"relaxation_and_ground_state": ["r²SCAN single point, 3 runs (9 atoms): from 14 s (75 k-points, spin-polarised) to 22 s (196 k-points, spin-polarised, light settings) on 4 vCPUs (AMD EPYC), summing to 53 s.", "r²SCAN relaxation, 2 runs (9 atoms): 9 s (243 k-points, 6 steps) and 9 s (500 k-points, 2 steps) on 16 vCPUs (AMD EPYC).", "r²SCAN single point with band energies (9 atoms, 243 k-points, bands at 139 k-points): 14 s on 16 vCPUs (AMD EPYC).", "r²SCAN single point with density of states (9 atoms, 108 k-points, 864-point k-mesh for the density of states): 46 s on 4 vCPUs (AMD EPYC).", "r²SCAN+SOC single point with density of states (9 atoms, 108 k-points, 864-point k-mesh for the density of states): 25 s on 16 vCPUs (AMD EPYC).", "Together these used 22 vCPU-minutes."]}}